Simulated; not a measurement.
{"formula": "TiCo2Au", "space_group": "P4/mmm", "property": "Mössbauer parameters", "of": {"nucleus": "197Au"}, "method": {"name": "r²SCAN", "program": "dft", "known_error": "Those of linear gold(I) were 11 to 38% too small, and those of square-planar gold(III) up to 1.9 mm/s off, most of all where the measured one is near zero. These runs use the DFT code's usual PAW data, as the ground state did."}, "notes": ["The hyperfine field rests on the calculated magnetic order, leaves out its orbital and dipolar parts, which can be as large, and isn't given as a value. It has hardly been tested at this nucleus, and may be several times off.", "Spin–orbit coupling is left out, which can move the gradients at and beside Au. In our tests it moved some heavy elements' by next to nothing, and Bi's in Bi₂Se₃ by over half.", "The gradients are those of the magnetic state, whose order, uneven filling of the orbitals or slight distortion can give a site a gradient or an asymmetry that the structure's symmetry forbids.", "The line was fitted to shifts from −1.47 to +2.45 mm/s, so one outside that range may be further off.", "The remaining notes are on the crystal's structure and ground state.", "r²SCAN puts the magnetic metals Cr, Fe and Co too low in energy beside many of their compounds, so one that has been made can seem unstable, most of all where that element is among its competing phases.", "r²SCAN can give a metal moments that are too large, or that the real one lacks, and can choose the wrong order."], "values": {"sites": {"Au": {"isomer_shift_mm_per_s": null, "quadrupole_splitting_mm_per_s": -0.04, "Vzz_1e21_V_per_m2": -0.41, "asymmetry": 0, "Vzz_axis": "along c", "contact_hyperfine_field_T": null}}}, "structure": {"cell": {"a": 3.831, "c": 3.589}, "sites": [["Ti", "1a", 0, 0, 0], ["Co", "2e", 0, 0.5, 0.5], ["Au", "1c", 0.5, 0.5, 0]], "relaxed_in": "r²SCAN", "starting_structure": "a calculated one from the Alexandria database"}, "ground_state": {"method": "r²SCAN", "program": "dft", "energy_above_hull_meV_per_atom": 114, "magnetic_order": "ferrimagnetic"}, "notes_on_the_results": {"notes": ["The parameters are for atoms at rest. Velocities are for the γ ray of 77.3 keV. The splitting has the sign of eQVzz, for the ground level's tabulated quadrupole moment Q of +547 mb (Stone, IAEA, INDC(NDS)-0833, 2021).", "At Au the isomer shift comes out as +5.06 mm/s.", "At Au, a coarser mesh of k-points changes the quadrupole splitting by 0.01 mm/s.", "At Au the calculation gives a contact hyperfine field of −70.1 T, counted as positive along the crystal's net spin moment.", "By Löwdin's projections in the DFT code, Au's d orbitals hold 9.52 electrons, and dxy + dx²−y² − (dxz + dyz)/2 − dz² is −0.03, with z along the axis of Vzz. These counts move charge from anions to cations, so they compare only between sites with like neighbours, and to about 0.03 electron. A positive imbalance makes Vzz more positive, but uneven p orbitals, which aren't counted, often outweigh it.", "The isomer shift is against a source in Pt, from the density at the nucleus by a straight line that is fitted to the measured shifts of 12 sites. It misses those by nearly a fifth of their range, so the shift isn't given as a value."]}, "run_times": {"this_property": ["r²SCAN single point with electric field gradients (4 atoms, 18,522 k-points, spin-polarised): 79 s on 16 vCPUs (Intel Xeon).", "r²SCAN single point with electric field gradients on a coarser k-mesh as a check (4 atoms, 7,200 k-points, spin-polarised): 70 s on 4 vCPUs (Intel Xeon).", "r²SCAN single point (4 atoms, 3,744 k-points, spin-polarised): 1.7 min on 4 vCPUs (Intel Xeon).", "Together these used 33 vCPU-minutes."]}}